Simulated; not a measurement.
{"formula": "Eu(OH)2Cl", "space_group": "P2_1/m", "property": "Mössbauer parameters", "of": {"nucleus": "151Eu"}, "method": {"name": "r²SCAN", "program": "dft", "known_error": "In our tests its isomer shifts missed 26 measured ones by 1.3 mm/s on average, of a range of 14."}, "notes": ["The parameters are for atoms at rest. Velocities are for the γ ray of 21.54 keV. The coupling is eQVzz, for the ground level's tabulated quadrupole moment Q of +903 mb (Stone, IAEA, INDC(NDS)-0833, 2021).", "The isomer shift is against EuF₃, from the density at the nucleus by a straight line that is fitted to the measured shifts of 26 sites. It spreads the shifts of Eu(II) about half as widely again as they are measured. For Eu(III) it has held only in oxides and a fluoride. Beside Cl and Br, r²SCAN left that ion partly divalent, and its shift 4 mm/s too low. We haven't compared this nucleus's calculated couplings with measured ones.", "Spin–orbit coupling is left out, which can move the gradients at and beside Eu. In our tests it moved some heavy elements' by next to nothing, and Bi's in Bi₂Se₃ by over half.", "The gradients are those of the magnetic state, whose order, uneven filling of the orbitals or slight distortion can give a site a gradient or an asymmetry that the structure's symmetry forbids.", "The line was fitted to shifts from −13.6 to +0.8 mm/s, so one outside that range may be further off.", "The remaining notes are on the crystal's structure and ground state.", "r²SCAN puts Eu's filled 4f levels too high, which narrows the gap of a compound of divalent Eu or closes it, and its volume can be 5% too small. It also binds trivalent Eu too weakly, by about 0.6 eV for each Eu atom beyond its usual error, in our test against measurement.", "Beside the open 4f shell of trivalent Ce, Eu or Yb, the gap in r²SCAN usually opens at the 4f levels, and was 4 to 8 times too narrow in our tests on five oxides.", "r²SCAN can choose the wrong magnetic order, or give one to a crystal that really has none."], "caution": "The crystal's structure or ground state is in some doubt; see the notes after the results.", "values": {"sites": {"Eu": {"isomer_shift_mm_per_s": 1.1, "quadrupole_coupling_mm_per_s": null}}}, "structure": {"cell": {"a": 6.124, "b": 3.804, "c": 6.797, "beta": 112.51}, "sites": [["Eu", "2e", 0.1898, 0.25, 0.3699], ["O", "2e", 0.0772, 0.25, 0.6672], ["O", "2e", 0.6045, 0.25, 0.4228], ["H", "2e", 0.2001, 0.25, 0.8083], ["H", "2e", 0.6139, 0.25, 0.2841], ["Cl", "2e", 0.7417, 0.25, 0.9363]], "relaxed_in": "r²SCAN", "starting_structure": "a calculated one, made by putting other elements into a structure from the Materials Project or the Crystallography Open Database and relaxing it with the learned potential PET-OMat"}, "ground_state": {"method": "r²SCAN", "program": "dft", "energy_above_hull_meV_per_atom": 0, "magnetic_order": "ferromagnetic", "kind_of_order_is_decided_in_this_method": false}, "notes_on_the_results": {"notes": ["At Eu the calculation gives a quadrupole coupling eQVzz of +14.43 mm/s, from Vzz = +11.5 at 52° to its shortest bond (to O) and η = 0.26, with Vzz in 10²¹ V/m².", "No quadrupole coupling is given as a value, since the f shell isn't half full, and this calculation can't be relied on for which of its orbitals are filled.", "No hyperfine field is given, since in our tests at Eu and Gd its contact part was 3 to 8 times the whole measured field.", "The remaining notes are on the crystal's structure and ground state.", "Its Eu has a moment of about 6 μB, which marks it as trivalent, or nearly so. The real trivalent ion has no moment in its ground state, since its orbital moment, which is left out here, cancels its spin. r²SCAN also puts its one empty majority-spin 4f level at or just above the Fermi level, which closes any real gap or makes it far too narrow.", "The magnetic order is undecided, since the lowest states are too close to rank with confidence.", "The gap depends on the order: in r²SCAN and on the same k-points, another state, with opposed spins and no net moment, has a gap that is 0.16 eV wider."]}, "run_times": {"this_property": ["r²SCAN single point with electric field gradients (12 atoms, 288 k-points, spin-polarised): 33 s on 16 vCPUs (Intel Xeon)."]}}